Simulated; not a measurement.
{"material": "amorphous Ta₅₆Si₄₄ oxide", "family": "amorphous high-κ oxides", "design": {"base": "Ta", "second": "Si", "second_percent": 44, "third": null, "third_percent": 0, "fourth": null, "fourth_percent": 0, "nitrogen": 0}, "nominal_atomic_percent": {"O": 69.51, "Si": 13.41, "Ta": 17.07}, "method": "One cell of this glass, which learned potentials quenched from the melt and DFT then relaxed. One cell's values scatter about the glass's. Springs kept the hot anions from pairing. So fast a quench leaves more disorder than a real glass has, and the composition may really crystallise or unmix. VASP then calculated the cells in r²SCAN+rVV10 at one k-point, without spin. A cell counts as relaxed if no force is over 0.15 eV/Å. A learned potential proposes how the ions follow a strain or a field, and directions in which it slides are pinned. That can leave one cell's modulus a fifth too high. The moduli are Voigt's averages, an upper bound. Neighbours are counted within 1.32 times the cation's usual distance to its three nearest anions, and their means are over the cations. The mean bond length averages each kind of bond's median. The formation energy is from the elements' crystals and molecules, whose runs had their own cutoff and k-meshes, with no correction. The electrons' responses are plain r²SCAN's. The spectrum is of independent electrons on a finer mesh, with the empty bands raised by HSE06's shift. Tauc's line is fitted where α is 30,000 to 200,000 per cm, and no gap is given where it ends well below the cells' lowest transitions. The index is at 633 nm, from ε∞ in a finite field, with that spectrum's dispersion.", "check_against_measurements": {"summary": "Against measurements on dense films and bulk glasses of oxides and oxynitrides, this method's mean error, and its root-mean-square error in a change, were: density 1% low and 5% (45 cases); Young's modulus 18% low and 21% (29 cases); index 1% high and 3% (34 cases); dielectric constant κ 3% low and 37% (76 cases); Tauc gap 13% low and 23% (31 cases, and 1 with no value). Over amorphous materials of all sorts, they were 1% high and 2% for 50 bond lengths, and 1% high and 13% for 53 coordination numbers. No formation energy or thermal conductivity was compared.", "properties": {"density": {"bar": "met", "least_change_taken_as_resolved": "12%"}, "Young's modulus": {"bar": "missed, with an error in a change of 21% (23% among films), against a bar of 11% and 64% for predicting no change", "least_change_taken_as_resolved": "26%"}, "refractive index": {"bar": "missed, with an error in a change of 4.1% among films, against a bar of 3.5% and 19% for predicting no change", "least_change_taken_as_resolved": "7%"}, "dielectric constant κ": {"bar": "missed, with an error in a change of 37% (45% among films), against a bar of 15% and 90% for predicting no change", "least_change_taken_as_resolved": "57%"}, "Tauc gap": {"bar": "missed, with an error in a change of 23%, against a bar of 9% and 39% for predicting no change", "least_change_taken_as_resolved": "26%"}, "mean bond length": {"bar": "missed, with an error in a change of 2.7% among films, against a bar of 2% and 22% for predicting no change", "least_change_taken_as_resolved": "4%"}, "mean coordination number": {"bar": "missed, with an error in a change of 13% (15% among films), against a bar of 10% and 69% for predicting no change", "least_change_taken_as_resolved": "17%"}}}, "atoms_in_the_cell": {"O": 71, "Si": 13, "Ta": 18}, "density_g_per_cm3": 5.705, "youngs_modulus_gpa": 90.568, "mean_coordination": 5.0, "mean_bond_length_angstrom": 1.845, "formation_energy_ev_per_atom": -2.986, "bulk_modulus_gpa": 53.638, "shear_modulus_gpa": 37.161, "failures": [], "structure_from_the_learned_potential": {"cubic_cell_side_angstrom": 11.241, "positions_angstrom": {"O": [[9.027, 3.356, 1.252], [4.44, 4.355, 6.829], [9.767, 6.915, 7.686], [1.826, 3.823, 7.006], [8.986, 0.248, 10.103], [8.257, 0.717, 1.718], [10.858, 5.373, 5.54], [1.828, 3.43, 10.889], [3.757, 2.924, 8.752], [5.794, 7.12, 0.237], [6.374, 7.256, 8.49], [0.3, 6.643, 9.508], [2.465, 9.457, 6.117], [3.58, 10.882, 4.087], [8.282, 4.797, 6.193], [6.154, 4.552, 4.726], [0.353, 8.139, 5.619], [4.771, 6.75, 5.875], [2.617, 5.721, 9.98], [5.734, 9.884, 2.263], [5.563, 0.406, 5.763], [8.613, 4.359, 3.677], [4.091, 4.701, 0.494], [7.996, 4.817, 9.061], [6.801, 9.839, 10.325], [7.511, 7.391, 6.017], [2.898, 8.173, 3.891], [8.475, 7.09, 10.354], [5.316, 5.04, 9.342], [10.882, 2.644, 6.027], [0.581, 7.182, 3.145], [5.769, 3.635, 2.207], [4.242, 9.472, 0.108], [9.776, 0.878, 4.378], [7.779, 2.506, 10.293], [2.281, 1.49, 5.807], [5.06, 9.188, 5.049], [6.85, 9.753, 7.16], [10.501, 9.5, 3.452], [8.815, 9.061, 8.658], [7.097, 4.959, 0.378], [1.543, 0.891, 0.207], [10.565, 0.067, 1.408], [1.15, 1.737, 8.946], [1.836, 5.32, 1.478], [4.076, 3.075, 4.315], [0.378, 9.088, 8.042], [6.967, 6.082, 2.593], [4.292, 5.849, 3.077], [8.994, 0.149, 7.196], [3.004, 7.567, 1.332], [3.492, 0.471, 7.893], [10.324, 8.578, 11.016], [2.387, 5.337, 4.651], [1.655, 9.747, 1.058], [5.87, 1.283, 3.293], [6.32, 0.511, 8.651], [7.985, 8.663, 1.237], [8.91, 2.639, 7.868], [9.509, 7.32, 4.37], [7.715, 10.406, 3.973], [1.338, 0.414, 2.88], [10.685, 2.289, 10.82], [6.347, 3.075, 8.062], [1.255, 3.001, 3.848], [2.099, 7.264, 7.683], [4.542, 9.148, 7.711], [2.246, 8.314, 10.129], [3.566, 1.87, 2.3], [7.776, 2.44, 5.317], [9.539, 6.459, 1.382]], "Si": [[10.902, 8.083, 4.129], [2.532, 4.8, 0.086], [4.97, 3.884, 8.287], [2.78, 8.827, 0.33], [4.893, 2.536, 2.979], [7.642, 4.011, 4.93], [1.871, 6.965, 9.299], [7.771, 3.22, 8.832], [1.373, 8.491, 6.848], [1.005, 2.107, 10.548], [3.417, 9.394, 4.781], [0.956, 11.168, 1.367], [9.093, 7.778, 0.48]], "Ta": [[2.468, 2.048, 7.671], [7.961, 10.696, 8.766], [9.025, 1.675, 0.24], [6.087, 9.058, 0.559], [9.279, 1.717, 6.224], [9.319, 10.98, 3.047], [5.163, 10.934, 7.434], [2.353, 6.61, 2.848], [4.366, 5.093, 5.112], [6.862, 6.065, 9.883], [5.865, 10.773, 3.971], [10.369, 8.114, 9.111], [5.464, 5.45, 1.567], [9.164, 6.444, 6.028], [2.464, 1.53, 3.873], [5.914, 8.052, 6.842], [8.425, 5.026, 1.89], [0.871, 4.052, 5.429]]}}, "structure_relaxed_by_dft": {"cubic_cell_side_angstrom": 11.147, "positions_angstrom": {"O": [[8.731, 3.325, 1.238], [4.036, 4.023, 6.8], [9.634, 6.827, 7.64], [1.5, 4.038, 7.109], [9.067, 0.377, 9.846], [8.275, 0.592, 1.542], [10.669, 5.202, 5.354], [1.878, 3.179, 11.146], [3.703, 2.996, 8.979], [5.808, 7.268, 0.083], [6.411, 7.394, 8.451], [0.312, 6.451, 9.391], [2.439, 9.363, 6.093], [3.541, 10.921, 4.133], [8.246, 4.605, 6.295], [6.051, 4.577, 4.972], [0.428, 7.877, 5.668], [4.608, 6.656, 6.029], [2.544, 5.377, 9.881], [5.665, 9.903, 2.189], [5.642, 0.481, 5.656], [8.366, 4.431, 3.745], [4.117, 4.588, 0.582], [7.919, 4.751, 8.957], [6.888, 9.988, 10.21], [7.338, 7.145, 5.947], [2.829, 8.197, 3.799], [8.501, 7.002, 10.253], [5.21, 5.212, 9.079], [10.737, 2.541, 5.95], [0.523, 7.116, 3.131], [5.918, 3.888, 2.284], [4.295, 9.438, 11.13], [9.69, 0.94, 4.162], [7.56, 2.495, 10.155], [2.201, 2.023, 5.666], [5.007, 9.138, 4.984], [6.851, 9.718, 7.007], [10.5, 9.461, 3.701], [8.812, 9.02, 8.654], [6.785, 5.081, 0.328], [1.514, 0.554, 0.036], [10.614, 10.787, 1.441], [1.209, 1.858, 8.903], [1.839, 5.383, 1.462], [4.093, 3.123, 4.193], [0.436, 8.914, 8.071], [6.703, 6.309, 2.54], [4.196, 5.772, 3.226], [9.097, 11.12, 6.945], [3.539, 7.325, 1.401], [3.517, 0.782, 7.537], [10.361, 8.333, 11.05], [2.26, 5.342, 4.627], [1.883, 9.414, 1.216], [5.891, 1.374, 3.15], [6.36, 0.597, 8.496], [7.998, 8.642, 1.226], [8.691, 2.404, 7.753], [9.381, 7.291, 4.408], [7.668, 10.309, 3.894], [1.484, 0.474, 2.715], [10.644, 2.229, 10.914], [6.189, 3.127, 7.907], [1.204, 3.071, 3.601], [2.201, 7.12, 7.68], [4.517, 9.209, 7.681], [2.348, 7.945, 10.207], [3.64, 2.042, 2.143], [7.612, 2.339, 5.213], [9.252, 6.258, 1.461]], "Si": [[10.82, 7.976, 4.22], [2.554, 4.616, 0.176], [4.825, 3.904, 8.252], [3.005, 8.574, 0.387], [4.984, 2.697, 2.836], [7.509, 3.935, 5.024], [1.899, 6.707, 9.253], [7.622, 3.169, 8.67], [1.427, 8.338, 6.875], [1.042, 1.955, 10.535], [3.369, 9.392, 4.738], [1.083, 10.834, 1.344], [9.049, 7.612, 0.553]], "Ta": [[2.476, 2.407, 7.624], [8.012, 10.676, 8.559], [8.876, 1.707, 0.134], [6.153, 9.166, 0.495], [9.164, 1.591, 6.04], [9.312, 10.786, 2.947], [5.123, 10.97, 7.332], [2.301, 6.524, 2.947], [4.256, 5.062, 5.143], [6.82, 6.064, 9.746], [5.852, 10.789, 3.9], [10.288, 7.942, 9.126], [5.205, 5.882, 1.5], [9.064, 6.288, 5.997], [2.517, 1.704, 3.71], [5.885, 8.06, 6.773], [8.004, 4.901, 1.937], [0.816, 3.91, 5.353]]}}, "run_times": ["melt and quench on the learned potential PET-MAD-S 1.6 (with VASP's single points, to correct its pressure), 6 runs (98 to 102 atoms): 6,435 to 11,784 s each on 4 vCPUs (AMD EPYC).", "r²SCAN+rVV10 relaxation in VASP, 6 runs (98 to 102 atoms): 478 to 1,352 s each on 16 vCPUs (AMD EPYC).", "r²SCAN response to a field in VASP, 4 runs (98 to 102 atoms): 1,201 to 3,698 s each on 16 vCPUs (AMD EPYC, Intel Xeon).", "r²SCAN+rVV10 force constants in VASP, 4 runs (98 to 102 atoms): 814 to 1,143 s each on 16 vCPUs (AMD EPYC).", "r²SCAN+rVV10 elastic constants in VASP, 6 runs (98 to 102 atoms): 890 to 1,571 s each on 16 vCPUs (AMD EPYC, Intel Xeon).", "HSE06 levels in VASP, 4 runs (98 to 102 atoms): 170 to 299 s each on 16 vCPUs (AMD EPYC, Intel Xeon).", "r²SCAN optical spectrum in VASP, 4 runs (98 to 102 atoms): 394 to 1,094 s each on 16 vCPUs (AMD EPYC).", "r²SCAN response to a field in VASP (again, by damped steps, as the Born charges had missed their sum rule), 3 runs (98 to 102 atoms): 2,968 to 4,020 s each on 16 vCPUs (AMD EPYC, Intel Xeon)."]}